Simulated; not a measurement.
{"formula": "La3Pd3Ge", "space_group": "Imm2", "property": "Bader charges", "method": {"name": "r²SCAN, with Bader's analysis of the density", "program": "our DFT code", "known_error": "In our tests on over 100 crystals, our DFT code's and VASP's mean charges of an element differed by 0.01 e in the median, and by about 0.3 e at most, in perchlorates, where our DFT code's match a calculation with all the electrons."}, "notes": ["Sites are numbered by element in the order of the structure's list, and are given only where an element's atoms differ by 0.05 e or more.", "A Bader charge is not an oxidation state: in a salt it's usually smaller, and in an alloy it also counts how the atoms share the space.", "Our own script averages the atoms' charges, and gives any maximum of the density on a bond between two like atoms of a non-metal or metalloid to those atoms.", "Electrons between the atoms, as in an electride, count as an atom's unless the density has a maximum there."], "values": {"mean_charges_e": {"La": 1.45, "Pd": -1.17, "Ge": -0.82}, "charges_of_unlike_sites_e": {"La1": 1.39, "La2": 1.38, "La3": 1.58, "Pd1": -1.29, "Pd2": -1.26, "Pd3": -0.97}, "mean_basin_volumes_Å3": {"La": 23.6, "Pd": 26.7, "Ge": 22.7}}, "structure": {"cell": {"a": 4.19, "b": 4.349, "c": 19.058}, "sites": [["La", "2a", 0, 0, 0], ["La", "2a", 0, 0, 0.3626], ["La", "2b", 0, 0.5, 0.1797], ["Pd", "2a", 0, 0, 0.5383], ["Pd", "2a", 0, 0, 0.8368], ["Pd", "2b", 0, 0.5, 0.7479], ["Ge", "2b", 0, 0.5, 0.6175]], "relaxed_in": "r²SCAN", "starting_structure": "a calculated one from the Alexandria database"}, "ground_state": {"method": "r²SCAN", "program": "our DFT code", "energy_above_hull_meV_per_atom": 37, "magnetic_order": "none"}, "run_times": {"this_property": ["Our DFT code, r²SCAN single point with Bader charges (7 atoms, 512 k-points): 34 s on 4 vCPUs (AMD EPYC)."]}}